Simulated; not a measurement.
{"formula": "La3CSb", "space_group": "Pm-3m", "property": "electric field gradients and quadrupole couplings", "method": {"name": "r²SCAN+rVV10", "program": "dft", "known_error": "In our tests on 74 crystals, 83 quadrupole couplings of various elements lay typically 10% from the measured ones, and within 25% four times in five, though small ones can be far off."}, "notes": ["The gradients are for atoms at rest. Vzz is the tensor's principal value of largest size. A coupling is the size of eQVzz/h, for the isotope's tabulated quadrupole moment Q (Stone, IAEA, INDC(NDS)-0833, 2021).", "Spin–orbit coupling is left out, which can move the gradients at and beside Sb. In our tests it moved some heavy elements' by next to nothing, and Bi's in Bi₂Se₃ by over half."], "structure": {"cell": {"a": 5.165}, "sites": [["La", "3c", 0, 0.5, 0.5], ["C", "1b", 0.5, 0.5, 0.5], ["Sb", "1a", 0, 0, 0]], "relaxed_in": "r²SCAN+rVV10", "starting_structure": "a calculated one from the Alexandria database"}, "values": {"sites": {"La": {"Vzz_1e21_V_per_m2": -40.0, "asymmetry": 0.0, "Vzz_axis": "along ⟨100⟩ (towards a neighbouring C)", "isotope": "139La", "quadrupole_coupling_size_MHz": 199, "highest_NQR_line_MHz": 42.6}, "C": {"Vzz_1e21_V_per_m2": 0.0}, "Sb": {"Vzz_1e21_V_per_m2": 0.0}}}, "ground_state": {"method": "r²SCAN+rVV10", "program": "dft", "energy_above_hull_meV_per_atom": 58, "magnetic_order": "none"}, "notes_on_the_results": {"notes": ["Among the atoms of La, Vzz lies along 3 different directions.", "The remaining notes are on the crystal's structure and ground state.", "The crystal lies 58 meV per atom above another structure of this formula, one from Alexandria in space group P6_3/mmc."]}, "run_times": {"this_property": ["r²SCAN+rVV10 single point with electric field gradients, 2 runs (5 atoms): 12 s (2,916 k-points) and 14 s (1,372 k-points) on 4 vCPUs."]}}